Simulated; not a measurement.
{"formula": "Sc4Cu2AuAl", "space_group": "R-3m", "property": "relaxed structure and formation energy", "method": {"name": "r²SCAN", "program": "our DFT code", "known_error": "On alloys and other crystals with few anions or none in our tests, it missed measured formation enthalpies by 0.05 eV per atom and volumes by 1.5% on average. Its competing phases and elements may have used any of our builds. Put on one zero, their energies agreed within 0.13 meV per atom in nine of ten, but about one magnetic run in fifty ended in another state."}, "notes": ["A learned potential took the relaxation's first steps, and DFT finished it. No distortion of lower symmetry was looked for, except any that an order of spins or orbitals brings, so the crystal may be unstable against one.", "The values with spin–orbit coupling rest on a further run, with no atom moved. All the others leave it out. In our tests on six compounds, our DFT code and VASP differed by 0.01 eV per atom on average in the coupling's effect on the formation energy.", "The hull is built from a list of measured and predicted phases of these elements, in the same method. Most of those were relaxed by a learned potential and then loosely by DFT, which in a few left the potential's cell as it was.", "In our tests the cohesive energies of 22 transition metals missed by 0.4 eV per atom on average, and a compound carries its elements' errors in proportion.", "The states at the Fermi level are averaged over about 0.1 eV.", "A label such as Sc1 counts that element's sites, in the structure's order.", "The formation energy is relative to hcp Sc (ferromagnetic in r²SCAN, unlike the real metal; the moments lower that metal by about 40 meV per Sc atom), fcc Cu, fcc Au and fcc Al.", "Our list of phases has no other structure of this formula, so none was compared."], "values": {"formation_energy_eV_per_atom": -0.477, "energy_above_hull_meV_per_atom": 43, "cohesive_energy_eV_per_atom": 4.34, "band_gap_eV": 0.0, "states_at_fermi_level_per_eV_per_atom": 0.62, "unenhanced_sommerfeld_coefficient_mJ_per_K2_per_mol_of_atoms": 1.46, "density_g_per_cm3": 6.02, "volume_Å3_per_atom": 18.3, "magnetic_order": "none", "formation_energy_with_spin_orbit_eV_per_atom": -0.491, "band_gap_with_spin_orbit_eV": 0.0, "states_at_fermi_level_with_spin_orbit_per_eV_per_atom": 0.59, "dimensions_of_bonding": 3, "is_polar": false, "nearest_neighbours_Å": {"Sc–Cu": 2.72, "Sc–Au": 2.84, "Sc–Al": 2.89}, "neighbours": {"Sc1": "4 Cu (1 at 2.72 and 3 at 2.78 Å), 1 Au at 2.84 Å, 3 Al at 2.89 Å and 6 Sc (3 at 3.30 and 3 at 3.39 Å)", "Sc2": "3 Au at 2.86 Å, 1 Al at 2.92 Å, 4 Cu (3 at 2.97 and 1 at 3.11 Å) and 6 Sc (3 at 3.29 and 3 at 3.30 Å)", "Cu": "8 Sc at 2.72 to 3.11 Å and 3 Al at 3.19 Å", "Au": "8 Sc (2 at 2.84 and 6 at 2.86 Å) [cube]", "Al": "8 Sc (6 at 2.89 and 2 at 2.92 Å) and 6 Cu at 3.19 Å"}, "shortest_distances_of_other_pairs_Å": {"Cu–Au": 3.46}, "lowest_mixture_of_other_formulas": [{"formula": "Sc2Au", "space_group": "Pnma", "share_of_atoms": 0.375, "formation_energy_eV_per_atom": -0.715, "structure_is_from": "the Materials Project"}, {"formula": "ScCuAl", "space_group": "P-62m", "share_of_atoms": 0.375, "formation_energy_eV_per_atom": -0.493, "structure_is_by_analogy": true}, {"formula": "ScCu", "space_group": "Pm-3m", "share_of_atoms": 0.25, "formation_energy_eV_per_atom": -0.27, "structure_is_from": "the Materials Project"}], "energy_above_that_mixture_meV_per_atom": 43}, "structure": {"cell": {"a": 4.677, "c": 23.181}, "sites": [["Sc", "6c", 0, 0, 0.1224], ["Sc", "6c", 0, 0, 0.374], ["Cu", "6c", 0, 0, 0.2398], ["Au", "3a", 0, 0, 0], ["Al", "3b", 0, 0, 0.5]], "relaxed_in": "r²SCAN", "before_relaxation": {"source": "a calculated one from the Alexandria database", "space_group": "R-3m", "cell": {"a": 4.704, "c": 23.337}, "sites": [["Sc", "6c", 0, 0, 0.123], ["Sc", "6c", 0, 0, 0.3745], ["Cu", "6c", 0, 0, 0.2405], ["Au", "3a", 0, 0, 0], ["Al", "3b", 0, 0, 0.5]]}}, "notes_on_the_results": {"notes": ["No lower state came from starting with parallel or opposed spins."]}, "run_times": {"relaxation_and_ground_state": ["The learned potential PET-MAD, first guess at the structure, which DFT may not use (8 atoms): 11 s on 4 vCPUs (AMD EPYC).", "Our DFT code, r²SCAN single point, 11 runs: from 8 s (8 atoms, 256 k-points, light settings) to 28 s (16 atoms, 128 k-points, spin-polarised, light settings) on 4 vCPUs, summing to 3.3 min.", "Our DFT code, r²SCAN relaxation (8 atoms, 256 k-points, 5 steps): 18 s on 4 vCPUs (AMD EPYC).", "Our DFT code, r²SCAN single point with band energies (8 atoms, 338 k-points, bands at 154 k-points): 29 s on 4 vCPUs (AMD EPYC).", "Our DFT code, r²SCAN single point with density of states (8 atoms, 108 k-points, 864-point k-mesh for the density of states): 12 s on 4 vCPUs (Intel Xeon).", "Our DFT code, r²SCAN+SOC single point with density of states (8 atoms, 108 k-points, 864-point k-mesh for the density of states): 13 s on 16 vCPUs (AMD EPYC).", "Together these used 21 vCPU-minutes."]}}